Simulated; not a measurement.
{"formula": "CaLaO(BO3)", "space_group": "Pnma", "property": "spin–orbit splittings at the band edges", "method": {"name": "r²SCAN with spin–orbit coupling", "program": "dft", "known_error": "In our tests on 11 semiconductors with no atom heavier than tellurium, r²SCAN's split-off energies were typically 5% under the measured ones (in Carrier and Wei, arXiv:cond-mat/0403409), while its gaps are usually too narrow, and its spin splittings have had only one test against measurement (Sakano et al., arXiv:1205.3005)."}, "notes": ["The bands, and so the gap, were made self-consistent with spin–orbit coupling, with no atom moved.", "The crystal has an inversion, which with time reversal keeps every level twofold, so no band's spins are split.", "The remaining notes are on the crystal's structure and ground state.", "The gap in r²SCAN is typically 20 to 30% too narrow, by our tests."], "values": {"r²SCAN_gap_without_the_coupling_eV": 4.38, "r²SCAN_gap_with_the_coupling_eV": 4.38, "valence_top_at": "Γ", "conduction_bottom_at": "Γ", "valence_spin_splitting_meV": 0, "valence_spin_splitting_coefficient_α_eV_Å": 0, "conduction_spin_splitting_meV": 0, "conduction_spin_splitting_coefficient_α_eV_Å": 0}, "structure": {"cell": {"a": 10.615, "b": 3.788, "c": 10.026}, "sites": [["Ca", "4c", 0.0764, 0.25, 0.1904], ["La", "4c", 0.1293, 0.25, 0.5802], ["B", "4c", 0.1875, 0.25, 0.872], ["O", "4c", 0.0621, 0.25, 0.8327], ["O", "4c", 0.2179, 0.25, 0.0065], ["O", "4c", 0.2813, 0.25, 0.7746], ["O", "4c", 0.4938, 0.25, 0.1072]], "relaxed_in": "r²SCAN", "starting_structure": "a guess, made by putting other elements into another crystal's structure, and relaxing or resizing it with learned potentials"}, "ground_state": {"method": "r²SCAN", "program": "dft", "energy_above_hull_meV_per_atom": 29, "magnetic_order": "none"}, "notes_on_the_results": {"notes": ["Without the coupling, neither edge is a threefold level that lies clear of the other bands, so no split-off energy is given."]}, "run_times": {"this_property": ["r²SCAN+SOC single point with band energies (28 atoms, 24 k-points, with a search for the band edges over many further k-points): 40 s on 16 vCPUs (AMD EPYC)."]}}